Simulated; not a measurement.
{"material": "P2₁3 RhSi(110) on Pnma SrNbO₃(100)", "family": "joints between two conductors", "design": {"substrate": "SrNbO3", "film": "RhSi", "fit": 1}, "method": "One abrupt interface between two stoichiometric slabs in vacuum, at 0 K, with the film strained to the substrate. Indices are on the axes of each space group's standard setting. Each crystal was relaxed beforehand in r²SCAN+rVV10 in VASP. The learned potential PET-MAD ranked its faces and endings, and with D3 chose the arrangement, and but for magnetic metals and some other magnets set the film's thinning and inner displacements and each slab's far face, which DFT holds as they are. r²SCAN+rVV10 in our DFT code (PAW, 480 eV, dipole correction) relaxed up to 6 Å on each side of the interface, and the same atoms of each slab alone, for up to three pairs of endings. The values are those of the pair with the highest work of separation less the cost of its two cuts, which is the potential's less what the bare slabs gain in DFT.", "check_against_measurements": {"summary": "The works were compared with published values for 30 pairs. The 6 pairs of solid elements, whose values rest on estimated surface energies, were 0.27 J/m² off (root mean square), but the 24 of a metal on a carbide, nitride or boride, mostly measured as liquid drops and then raised by 28% (the median by which the solid metals' calculated surface energies exceed their liquids' measured surface tensions), were 1.3 J/m² too high on average, and their differences hardly beat predicting none (1.15 against 1.26 J/m²). The work functions of 41 faces, nearly all of elements, were 0.31 eV off, and 0.11 eV too low on average. Works between other compounds, and the distance, are unchecked. About a fifth of the library was added after this comparison: most of its magnets, ordered alloys and semimetals, every crystal of over 24 atoms, and those with Pr, Nd or a noble gas.", "properties": {"work of separation": {"bar": "missed, with an error in a change of 1.18 J/m², against a bar of 0.45 and 1.44 for predicting no change", "least_change_taken_as_resolved": "1.45 J/m²"}, "contact potential": {"bar": "missed, with an error in a change of 0.41 eV, against a bar of 0.30 and 0.82 for predicting no change", "least_change_taken_as_resolved": "0.45 eV"}}}, "warnings": ["SrNbO₃ is taken to have no magnetic order, and so has no spin here, whether or not r²SCAN would give it a moment.", "Nothing tests how far the two crystals would react in time, or whether this interface could be grown. Other faces, endings or oxygen contents can give very different values."], "caution": "Some of these results are doubtful; see the notes after them.", "substrate": {"formula": "SrNbO3", "space_group": "Pnma", "lattice_lengths_A": [5.676, 8.051, 5.684], "face": "(100)", "cells_in_the_ending": 1, "outer_planes_before_relaxing": "SrNb₂O₂, O₄ at 1.4 Å, Sr₂Nb₂O₂ at 2.9 Å (the cut goes through a plane of Sr₂Nb₂O₂, and leaves it partly filled, with SrNb₂O₂)", "on_the_relaxed_bare_face": "each element's outermost atom lies at a depth of 0.0 Å for Sr, 0.2 Å for O and 0.5 Å for Nb", "bare_work_function_eV": 2.3}, "film": {"formula": "RhSi", "space_group": "P2_13", "lattice_lengths_A": [4.678, 4.678, 4.678], "face": "(110)", "cells_in_the_ending": 1, "outer_planes_before_relaxing": "Si, RhSi at 0.6 Å, Rh at 1.2 Å, Rh at 1.6 Å", "on_the_relaxed_bare_face": "each element's outermost atom lies at a depth of 0.0 Å for Si and 0.5 Å for Rh", "note": "The lattice lengths are the unstrained crystal's, and the bare levels the strained film's.", "bare_work_function_eV": 5.11}, "fit": "3 cells of RhSi(110) on 2 of SrNbO₃(100), with [1-11] along [010], in 91.5 Å² and 196 atoms; the film is strained by −0.6% and −0.8% in the plane and +0.9% along its normal", "values": {"work_of_separation_J_per_m2": 2.12, "shortest_distance_across_A": 1.72, "contact_potential_eV": 2.81}, "standard_errors": {}, "definitions": {"work_of_separation_J_per_m2": "The energy to part the interface into two relaxed slabs, with the film still strained.", "shortest_distance_across_A": "The shortest distance between an atom of the substrate and one of the film.", "contact_potential_eV": "The film's work function less the substrate's, on the bare faces that join."}, "search": ["the learned potential PET-MAD, with D3's dispersion, relaxed 48 placings of 3 pairs of endings, and has a work of separation of 2.31 J/m² for this one", "SrNbO₃ ends, before relaxing and in one cell of its face, in SrNb₂O₂, O₄ at 1.4 Å, Sr₂Nb₂O₂ at 2.9 Å (the cut goes through a plane of Sr₂Nb₂O₂, and leaves it partly filled, with SrNb₂O₂)", "RhSi ends, before relaxing and in one cell of its face, in Si, RhSi at 0.6 Å, Rh at 1.2 Å, Rh at 1.6 Å", "RhSi is chiral, and the search may have laid it in either hand"], "other_endings": ["in the same DFT with SrNbO₃ ending in O₂, Sr₂Nb₂O₂ at 1.3 Å, O₄ at 2.7 Å (the cut goes through a plane of O₄, and leaves it partly filled, with O₂), which ranks 0.70 J/m² behind: contact potential +2.27 eV and work of separation 1.50 J/m², with a bare work function of 2.84 eV for SrNbO₃ and Si–O nearest across (its joined cell's furthest atom, of O, moved 0.56 Å)"], "bonding": "shortest distance across 1.72 Å (Si–O, the film's atom first); contacts within 1.17 times their covalent radii and 0.7 Å of both atoms' shortest: Si–O 2.2 per nm² at 1.72–1.76 Å, Rh–Nb 8.7 per nm² at 2.45–3.31 Å, Si–Nb 4.4 per nm² at 2.58–2.86 Å, Rh–Sr 5.5 per nm² at 2.88–3.46 Å, Si–Sr 2.2 per nm² at 3.08–3.25 Å", "structure": {"cell_A": [[0.0, 8.051, 0.0], [-11.368, 0.0, 0.0], [0.0, 0.0, 40.96]], "symbols": "Sr O O O O Sr O Nb Nb O Sr O O O O Sr O Nb Nb O Sr O O O O Sr O Nb Nb O Sr O O O O Sr O Nb Nb O Sr O O O O Sr O Nb Nb O Sr O O O O Sr O Nb Nb O Sr O O O O Sr O Nb Nb O Sr O O O O Sr O Nb Nb O Sr O O O O Sr O Nb Nb O Sr O O O O Sr O Nb Nb O Si Rh Si Rh Rh Rh Si Si Si Rh Si Rh Rh Rh Si Si Si Rh Si Rh Rh Rh Si Si Si Rh Si Rh Rh Rh Si Si Si Rh Si Rh Rh Rh Si Si Si Rh Si Rh Rh Rh Si Si Si Rh Si Rh Rh Rh Si Si Si Rh Si Rh Rh Rh Si Si Si Rh Si Rh Rh Rh Si Si Si Rh Si Rh Rh Rh Si Si Si Rh Si Rh Rh Rh Si Si Si Rh Si Rh Rh Rh Si Si", "substrate_atoms": 100, "positions_from_the_learned_potential_A": [[-0.08, 6.04, 6.58], [-4.41, 4.21, 7.56], [-4.41, 7.86, 7.56], [-1.48, 4.37, 7.79], [-1.48, 7.7, 7.79], [-2.94, 2.02, 8.42], [-5.49, 6.04, 9.26], [-5.7, 0.03, 8.94], [-5.7, 4.01, 8.94], [-0.26, 2.02, 8.93], [-2.94, 6.04, 8.98], [-4.08, 3.71, 10.24], [-4.08, 0.31, 10.24], [-1.2, 4.08, 10.61], [-1.2, 7.99, 10.61], [-5.67, 2.01, 11.73], [-3.02, 6.04, 11.71], [-2.84, 0.03, 11.8], [-2.84, 4.0, 11.8], [-2.64, 2.01, 11.97], [-0.05, 6.04, 11.87], [-4.4, 3.9, 13.09], [-4.4, 0.13, 13.09], [-1.56, 4.15, 13.36], [-1.56, 7.92, 13.36], [-2.84, 2.01, 14.58], [-5.5, 6.04, 14.62], [-5.68, 0.0, 14.64], [-5.68, 4.03, 14.64], [-0.18, 2.01, 14.66], [-2.84, 6.04, 14.7], [-4.15, 4.03, 15.92], [-4.11, 0.03, 15.88], [-1.33, 4.21, 16.12], [-1.3, 7.88, 16.13], [-5.79, 2.02, 17.53], [-2.94, 6.06, 17.43], [-2.78, 0.02, 17.46], [-2.83, 4.05, 17.51], [-2.72, 2.04, 17.17], [-11.26, 6.05, 17.37], [-4.34, 3.69, 18.69], [-4.36, 0.23, 18.62], [-1.44, 3.82, 18.88], [-1.49, 0.4, 18.86], [-3.01, 2.07, 19.96], [-5.21, 5.86, 19.58], [-5.57, 7.63, 20.11], [-5.69, 4.16, 20.52], [-11.02, 1.99, 20.23], [-5.76, 6.04, 6.58], [-10.09, 4.21, 7.56], [-10.09, 7.86, 7.56], [-7.17, 4.37, 7.79], [-7.16, 7.7, 7.79], [-8.62, 2.02, 8.42], [-11.17, 6.04, 9.26], [-0.02, 0.03, 8.94], [-0.02, 4.01, 8.94], [-5.94, 2.02, 8.93], [-8.62, 6.04, 8.98], [-9.76, 3.71, 10.24], [-9.77, 0.31, 10.24], [-6.89, 4.08, 10.61], [-6.89, 7.99, 10.61], [-11.36, 2.01, 11.73], [-8.71, 6.04, 11.71], [-8.53, 0.03, 11.8], [-8.53, 4.0, 11.8], [-8.32, 2.01, 11.97], [-5.73, 6.04, 11.87], [-10.08, 3.9, 13.09], [-10.08, 0.13, 13.09], [-7.24, 4.15, 13.36], [-7.24, 7.92, 13.36], [-8.53, 2.01, 14.58], [-11.19, 6.04, 14.62], [0.0, 0.0, 14.64], [0.0, 4.03, 14.64], [-5.86, 2.01, 14.66], [-8.52, 6.04, 14.7], [-9.84, 3.95, 15.98], [-9.84, 0.05, 15.96], [-7.01, 4.06, 16.18], [-7.02, 7.99, 16.16], [-11.36, 2.08, 17.67], [-8.53, 6.02, 17.36], [-8.57, 8.01, 17.56], [-8.51, 4.03, 17.61], [-8.55, 2.0, 17.55], [-5.67, 5.97, 17.28], [-10.07, 4.19, 18.81], [-10.08, 8.0, 18.83], [-7.13, 3.87, 19.01], [-7.15, 8.01, 18.95], [-8.46, 1.94, 20.25], [-0.79, 6.22, 19.63], [-0.12, 7.88, 20.42], [-0.07, 4.59, 20.35], [-5.76, 1.84, 20.42], [-8.17, 2.29, 34.38], [-2.12, 5.83, 33.86], [-11.26, 4.96, 33.79], [-9.1, 5.84, 33.17], [-9.95, 3.15, 32.98], [-0.13, 6.93, 32.15], [-7.69, 4.07, 32.43], [-1.65, 5.02, 31.63], [-10.15, 4.99, 31.21], [-0.26, 3.16, 30.59], [-9.33, 2.33, 30.59], [-7.08, 3.16, 29.93], [-0.44, 5.84, 29.56], [-9.55, 4.21, 28.95], [-9.55, 6.71, 28.94], [-11.08, 2.34, 28.34], [-8.24, 2.34, 27.9], [-2.18, 5.86, 27.28], [-11.2, 5.01, 27.29], [-8.99, 5.86, 26.67], [-9.93, 3.17, 26.34], [-0.08, 6.91, 25.61], [-7.67, 4.01, 25.69], [-1.65, 5.01, 24.99], [-10.17, 5.02, 24.62], [-0.24, 3.12, 24.12], [-9.24, 2.21, 23.76], [-7.09, 3.13, 23.15], [-0.46, 5.76, 22.95], [-9.65, 4.23, 22.38], [-9.72, 6.7, 21.95], [-11.21, 2.31, 21.89], [-4.38, 4.97, 34.38], [-9.7, 0.46, 33.86], [-7.47, 7.64, 33.79], [-5.31, 0.48, 33.17], [-6.16, 5.83, 32.98], [-7.71, 1.57, 32.15], [-3.9, 6.75, 32.43], [-9.23, 7.7, 31.63], [-6.36, 7.67, 31.21], [-7.84, 5.84, 30.59], [-5.54, 5.02, 30.59], [-3.29, 5.85, 29.93], [-8.02, 0.47, 29.56], [-5.76, 6.89, 28.95], [-5.76, 1.34, 28.94], [-7.29, 5.02, 28.34], [-4.45, 5.02, 27.9], [-9.76, 0.49, 27.28], [-7.41, 7.7, 27.29], [-5.2, 0.49, 26.68], [-6.14, 5.86, 26.34], [-7.66, 1.58, 25.58], [-3.89, 6.69, 25.64], [-9.22, 7.69, 24.99], [-6.42, 7.71, 24.66], [-7.81, 5.74, 24.11], [-5.48, 4.91, 23.77], [-3.29, 5.8, 23.25], [-8.08, 0.27, 22.98], [-5.8, 6.93, 22.46], [-5.8, 1.47, 22.14], [-7.54, 5.21, 21.83], [-0.59, 7.66, 34.38], [-5.91, 3.15, 33.86], [-3.68, 2.27, 33.79], [-1.52, 3.16, 33.17], [-2.37, 0.46, 32.98], [-3.92, 4.25, 32.15], [-0.12, 1.38, 32.43], [-5.44, 2.33, 31.63], [-2.57, 2.31, 31.21], [-4.05, 0.48, 30.59], [-1.75, 7.7, 30.59], [-10.87, 0.48, 29.93], [-4.23, 3.15, 29.56], [-1.97, 1.53, 28.95], [-1.97, 4.03, 28.94], [-3.5, 7.71, 28.34], [-0.66, 7.7, 27.9], [-5.97, 3.17, 27.28], [-3.62, 2.33, 27.29], [-1.42, 3.17, 26.68], [-2.34, 0.47, 26.3], [-3.89, 4.23, 25.61], [-0.07, 1.33, 25.66], [-5.43, 2.34, 24.98], [-2.61, 2.33, 24.66], [-4.11, 0.43, 24.08], [-1.71, 7.56, 23.91], [-10.86, 0.41, 23.22], [-4.24, 3.08, 22.95], [-1.94, 1.44, 22.57], [-1.94, 3.98, 22.27], [-3.41, 7.69, 21.86]], "relaxed_positions_A": [[-0.08, 6.04, 6.58], [-4.41, 4.21, 7.56], [-4.41, 7.86, 7.56], [-1.48, 4.37, 7.79], [-1.48, 7.7, 7.79], [-2.94, 2.02, 8.42], [-5.49, 6.04, 9.26], [-5.7, 0.03, 8.94], [-5.7, 4.01, 8.94], [-0.26, 2.02, 8.93], [-2.94, 6.04, 8.98], [-4.08, 3.71, 10.24], [-4.08, 0.31, 10.24], [-1.2, 4.08, 10.61], [-1.2, 7.99, 10.61], [-5.67, 2.01, 11.73], [-3.02, 6.04, 11.71], [-2.84, 0.03, 11.8], [-2.84, 4.0, 11.8], [-2.64, 2.01, 11.97], [-0.05, 6.04, 11.87], [-4.4, 3.9, 13.09], [-4.4, 0.13, 13.09], [-1.56, 4.15, 13.36], [-1.56, 7.92, 13.36], [-2.84, 2.01, 14.58], [-5.5, 6.04, 14.62], [-5.68, 0.0, 14.64], [-5.68, 4.03, 14.64], [-0.18, 2.01, 14.66], [-2.84, 6.04, 14.7], [-4.15, 4.02, 15.93], [-4.1, 0.02, 15.87], [-1.32, 4.19, 16.15], [-1.31, 7.88, 16.12], [-5.77, 2.01, 17.49], [-2.93, 6.04, 17.47], [-2.78, -0.01, 17.46], [-2.84, 4.04, 17.49], [-2.73, 2.03, 17.19], [-11.27, 6.07, 17.38], [-4.35, 3.68, 18.74], [-4.36, 0.25, 18.6], [-1.47, 3.8, 18.92], [-1.48, 0.34, 18.84], [-3.0, 2.02, 19.95], [-5.15, 5.87, 19.59], [-5.56, 7.64, 20.12], [-5.64, 4.14, 20.43], [-11.07, 1.99, 20.24], [-5.76, 6.04, 6.58], [-10.09, 4.21, 7.56], [-10.09, 7.86, 7.56], [-7.17, 4.37, 7.79], [-7.16, 7.7, 7.79], [-8.62, 2.02, 8.42], [-11.17, 6.04, 9.26], [-0.02, 0.03, 8.94], [-0.02, 4.01, 8.94], [-5.94, 2.02, 8.93], [-8.62, 6.04, 8.98], [-9.76, 3.71, 10.24], [-9.77, 0.31, 10.24], [-6.89, 4.08, 10.61], [-6.89, 7.99, 10.61], [-11.36, 2.01, 11.73], [-8.71, 6.04, 11.71], [-8.53, 0.03, 11.8], [-8.53, 4.0, 11.8], [-8.32, 2.01, 11.97], [-5.73, 6.04, 11.87], [-10.08, 3.9, 13.09], [-10.08, 0.13, 13.09], [-7.24, 4.15, 13.36], [-7.24, 7.92, 13.36], [-8.53, 2.01, 14.58], [-11.19, 6.04, 14.62], [0.0, 0.0, 14.64], [0.0, 4.03, 14.64], [-5.86, 2.01, 14.66], [-8.52, 6.04, 14.7], [-9.83, 3.96, 15.97], [-9.85, 0.05, 15.97], [-7.01, 4.07, 16.17], [-7.02, 7.99, 16.15], [-11.37, 2.06, 17.62], [-8.54, 6.02, 17.37], [-8.56, 8.01, 17.55], [-8.51, 4.03, 17.57], [-8.52, 2.0, 17.54], [-5.7, 5.99, 17.29], [-10.08, 4.12, 18.79], [-10.04, 8.04, 18.85], [-7.12, 3.87, 18.99], [-7.12, 8.0, 18.92], [-8.49, 1.98, 20.24], [-0.63, 6.21, 19.71], [-0.07, 7.91, 20.45], [-0.09, 4.47, 20.28], [-5.79, 1.82, 20.41], [-8.23, 2.32, 34.42], [-2.18, 5.86, 33.9], [-11.32, 4.99, 33.83], [-9.16, 5.87, 33.21], [-10.0, 3.18, 33.02], [-0.19, 6.96, 32.19], [-7.75, 4.1, 32.47], [-1.71, 5.05, 31.67], [-10.2, 5.02, 31.25], [-0.32, 3.19, 30.63], [-9.39, 2.36, 30.63], [-7.14, 3.19, 29.97], [-0.5, 5.87, 29.6], [-9.61, 4.24, 28.99], [-9.61, 6.74, 28.98], [-11.14, 2.37, 28.38], [-8.3, 2.37, 27.93], [-2.24, 5.89, 27.32], [-11.26, 5.04, 27.33], [-9.06, 5.9, 26.69], [-9.99, 3.19, 26.35], [-0.15, 6.94, 25.62], [-7.75, 4.06, 25.7], [-1.69, 5.05, 25.01], [-10.24, 5.07, 24.62], [-0.32, 3.17, 24.14], [-9.32, 2.29, 23.83], [-7.15, 3.2, 23.14], [-0.52, 5.77, 22.9], [-9.66, 4.26, 22.4], [-9.67, 6.76, 22.06], [-11.3, 2.38, 21.9], [-4.44, 5.0, 34.42], [-9.76, 0.49, 33.9], [-7.53, 7.67, 33.83], [-5.37, 0.51, 33.21], [-6.22, 5.86, 33.02], [-7.77, 1.6, 32.19], [-3.96, 6.78, 32.47], [-9.29, 7.73, 31.67], [-6.42, 7.7, 31.25], [-7.9, 5.87, 30.63], [-5.6, 5.05, 30.63], [-3.35, 5.88, 29.97], [-8.08, 0.5, 29.6], [-5.82, 6.92, 28.99], [-5.82, 1.37, 28.98], [-7.35, 5.05, 28.38], [-4.51, 5.05, 27.93], [-9.82, 0.52, 27.32], [-7.47, 7.73, 27.33], [-5.26, 0.52, 26.72], [-6.22, 5.87, 26.35], [-7.71, 1.62, 25.61], [-3.95, 6.73, 25.67], [-9.27, 7.75, 25.03], [-6.47, 7.74, 24.7], [-7.88, 5.8, 24.09], [-5.55, 4.97, 23.82], [-3.35, 5.84, 23.29], [-8.13, 0.35, 23.01], [-5.88, 6.98, 22.45], [-5.86, 1.51, 22.14], [-7.56, 5.2, 21.79], [-0.65, 7.69, 34.42], [-5.97, 3.18, 33.9], [-3.74, 2.3, 33.83], [-1.58, 3.19, 33.21], [-2.43, 0.49, 33.02], [-3.98, 4.28, 32.19], [-0.17, 1.41, 32.47], [-5.5, 2.36, 31.67], [-2.63, 2.34, 31.25], [-4.11, 0.51, 30.63], [-1.81, 7.73, 30.63], [-10.93, 0.51, 29.97], [-4.29, 3.18, 29.6], [-2.03, 1.56, 28.99], [-2.03, 4.06, 28.98], [-3.56, 7.74, 28.38], [-0.72, 7.73, 27.93], [-6.03, 3.2, 27.32], [-3.68, 2.36, 27.33], [-1.47, 3.2, 26.72], [-2.41, 0.5, 26.33], [-3.95, 4.27, 25.63], [-0.14, 1.36, 25.68], [-5.47, 2.38, 25.0], [-2.69, 2.38, 24.69], [-4.17, 0.48, 24.11], [-1.75, 7.58, 23.92], [-10.91, 0.47, 23.25], [-4.34, 3.13, 22.94], [-2.01, 1.47, 22.6], [-2.01, 3.99, 22.33], [-3.5, 7.75, 21.91]], "largest_force_eV_per_A": 0.074}, "notes_on_the_results": {"warnings": ["Alone, the slab of SrNbO₃ has rearranged, moving an atom of O by 1.2 Å. Its bare levels are that slab's, and the work is measured against it."]}, "run_times": ["structure search with the learned potential PET-MAD and D3 (196 atoms): 629 s on 16 vCPUs (AMD EPYC).", "r²SCAN+rVV10 relaxation of a slab in our DFT code, 3 runs (100 to 196 atoms): 459 to 4,468 s each on 16 vCPUs (Intel Xeon).", "r²SCAN+rVV10 single point of a slab in our DFT code (196 atoms): 1,468 s on 60 vCPUs (Intel Xeon).", "r²SCAN+rVV10 single point of a slab in our DFT code (100 atoms): 572 s on 16 vCPUs (Intel Xeon).", "r²SCAN+rVV10 relaxation of a slab in our DFT code, 3 runs (96 to 196 atoms): 105 to 1,649 s each on 16 vCPUs (AMD EPYC, Intel Xeon).", "r²SCAN+rVV10 single point of a slab in our DFT code, 2 runs (96 to 100 atoms): 177 to 191 s each on 16 vCPUs (Intel Xeon).", "r²SCAN+rVV10 single point of a slab in our DFT code (196 atoms): 233 s on 60 vCPUs (AMD EPYC)."]}